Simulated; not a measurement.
{"formula": "La8Rh2C", "space_group": "C2/m", "property": "electric field gradients and quadrupole couplings", "method": {"name": "r²SCAN", "program": "dft", "known_error": "In our tests on 74 crystals, none a known magnet or with a U, 83 quadrupole couplings lay typically 10% from the measured ones, but small ones can be far off, and in four salts with nearly degenerate d orbitals Fe's Mössbauer splittings were mostly 1.6 to 3 times too large."}, "notes": ["The gradients are for atoms at rest. Vzz is the tensor's principal value of largest size. A coupling is the size of eQVzz/h, for the isotope's tabulated quadrupole moment Q (Stone, IAEA, INDC(NDS)-0833, 2021). A site's number counts its element's sites in the structure's order.", "The gradients are those of the magnetic state, whose order, uneven filling of the orbitals or slight distortion can give a site a gradient or an asymmetry that the structure's symmetry forbids. Where it makes a site's atoms differ, the largest is given. An NQR line leaves out the hyperfine field of that order, which would split it."], "caution": "Some of these results are doubtful; see the notes after them.", "structure": {"cell": {"a": 19.521, "b": 3.873, "c": 9.029, "beta": 92.18}, "sites": [["La", "4i", 0.1004, 0, 0.5337], ["La", "4i", 0.1342, 0, 0.9664], ["La", "4i", 0.2736, 0, 0.6712], ["La", "4i", 0.4852, 0, 0.8035], ["Rh", "4i", 0.3403, 0, 0.2786], ["C", "2a", 0, 0, 0]], "relaxed_in": "r²SCAN", "starting_structure": "a calculated one from the Alexandria database"}, "values": {"sites": {"La1": {"Vzz_1e21_V_per_m2": 0.87, "asymmetry": 0.54, "Vzz_axis": "at 76° to its shortest bond (to Rh)", "isotope": "139La", "quadrupole_coupling_size_MHz": 4.33, "highest_NQR_line_MHz": 0.899}, "La2": {"Vzz_1e21_V_per_m2": -11.9, "asymmetry": 0.27, "Vzz_axis": "towards a neighbouring C", "isotope": "139La", "quadrupole_coupling_size_MHz": 59.1, "highest_NQR_line_MHz": 12.6}, "La3": {"Vzz_1e21_V_per_m2": 5.06, "asymmetry": 0.46, "Vzz_axis": "at 65° to its shortest bond (to Rh)", "isotope": "139La", "quadrupole_coupling_size_MHz": 25.2, "highest_NQR_line_MHz": 5.28}, "La4": {"Vzz_1e21_V_per_m2": 9.68, "asymmetry": 0.2, "Vzz_axis": "at 87° to its shortest bond (to C)", "isotope": "139La", "quadrupole_coupling_size_MHz": 48.2, "highest_NQR_line_MHz": 10.3}, "Rh": {"Vzz_1e21_V_per_m2": -9.29, "asymmetry": 0.78}, "C": {"Vzz_1e21_V_per_m2": -0.18, "asymmetry": 0.85}}}, "ground_state": {"method": "r²SCAN", "program": "dft", "energy_above_hull_meV_per_atom": 57, "magnetic_order": "ferrimagnetic"}, "notes_on_the_results": {"notes": ["At La1, a coarser mesh of k-points changes the gradient by 5%.", "At Rh and C, a coarser mesh of k-points may change the gradient by up to a quarter, or by 0.04 × 10²¹ V/m² where it is small.", "Where the asymmetry is near 1, Vzz's sign and axis say little.", "The remaining notes are on the crystal's structure and ground state.", "DFT often gives a metal weak moments that the real one lacks, so this one's may not be real."]}, "run_times": {"this_property": ["r²SCAN single point with electric field gradients, 2 runs (11 atoms, spin-polarised): 42 s (270 k-points) and 1.9 min (576 k-points) on 16 vCPUs (AMD EPYC)."]}}